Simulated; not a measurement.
{"formula": "Na2MnUN4", "space_group": "P2/m", "property": "effective masses", "method": {"name": "r²SCAN without spin–orbit coupling or phonons, as the bare bands' conductivity masses, averaged over each edge's carriers at 300 K", "program": "The DFT code and BoltzTraP2 26.3.1", "known_error": "We have no test on magnets or on f bands, whose masses depend strongly on the functional."}, "notes": ["A carrier's mass is the harmonic mean over directions.", "The distance to the next band is the least at one k-point, among the states within 0.1 eV of the edge.", "The moments are held in their order, which a real crystal may have lost at 300 K. Another order, even of nearly the same energy, can halve or double a heavy mass.", "Values are capped at 50 mₑ. A heavier mass is only rough, and the interpolation's noise can make it far too light.", "In reality an actinide's 5f bands are much changed by spin–orbit coupling and by correlation, which are left out, so the figures for any edge that is made of them are only a rough guide.", "The remaining notes are on the crystal's structure and ground state.", "One of its competing phases is an azide, and r²SCAN makes azides too stable beside N₂. So an azide can seem stable though the real one would release energy by giving off N₂.", "In our tests against measurement, r²SCAN bound U₂N₃ too strongly, by 0.12 to 0.15 eV per atom, though it had UN's formation energy right.", "With spin–orbit coupling a gap in r²SCAN is usually too narrow, so it needn't be nearer the real one than the gap without.", "r²SCAN can choose the wrong magnetic order, or give one to a crystal that really has none."], "caution": "Some of these results are doubtful; see the notes after them.", "values": {"electron_mass_mₑ": 1.9, "electron_masses_by_direction_mₑ": {"along b": 0.88, "along a": 2.3, "normal to the ab plane": "over 50"}, "electron_density_of_states_mass_mₑ": 7.3, "effective_density_of_conduction_states_at_300_K_per_cm3": 5e+20, "distance_to_the_next_conduction_band_of_its_spin_eV": 0.36, "hole_mass_mₑ": 1.4, "hole_masses_by_direction_mₑ": {"along b": 0.96, "at 2° from a": 1.1, "at 2° from the normal to the ab plane": 8.7}, "hole_density_of_states_mass_mₑ": 1.7, "effective_density_of_valence_states_at_300_K_per_cm3": 5.4e+19, "distance_to_the_next_valence_band_of_its_spin_eV": 0.08}, "structure": {"cell": {"a": 5.32, "b": 3.336, "c": 5.879, "beta": 107.4}, "sites": [["Na", "1a", 0, 0, 0], ["Na", "1e", 0.5, 0.5, 0], ["Mn", "1f", 0, 0.5, 0.5], ["U", "1g", 0.5, 0, 0.5], ["N", "2m", 0.2202, 0, 0.6864], ["N", "2n", 0.259, 0.5, 0.3105]], "relaxed_in": "r²SCAN", "starting_structure": "a calculated one from the Alexandria database"}, "ground_state": {"method": "r²SCAN", "program": "dft", "energy_above_hull_meV_per_atom": 9, "magnetic_order": "antiferromagnetic"}, "notes_on_the_results": {"notes": ["Electrons: 0.88 mₑ along b, 2.33 along a and 250 normal to the ab plane, with a harmonic mean of 1.91. Their density-of-states mass, with all bands and valleys, is 7.34 mₑ. At the edge's own wavevector, the next band of its spin lies 0.69 eV higher. Among the states within 0.1 eV of the edge, that vertical distance falls to about 0.36 eV.", "The gap of these bands, 0.67 eV, is well under HSE06's, 1.35, but HSE06 can overstate the gaps of such compounds, so either may be the nearer.", "The magnetic cell is twice as large as the crystal's primitive cell. That folds the bands, so the next band can be the same one, brought from another wavevector.", "The remaining notes are on the crystal's structure and ground state.", "Without a U, the gap in r²SCAN of a compound with moments on an open d shell can be several times too narrow."]}, "run_times": {"this_property": ["r²SCAN single point with band energies, 6 runs (16 atoms, 231 k-points, spin-polarised): from 12 s (bands at 1 k-point) to 48 s (bands at 320 k-points) on 16 vCPUs (Intel Xeon), summing to 2.9 min.", "BoltzTraP2, band interpolation and Boltzmann transport (16 atoms, 10 bands, 583 irreducible k-points): 6 s on 4 vCPUs (AMD EPYC).", "Together these used 47 vCPU-minutes."]}}